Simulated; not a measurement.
{"formula": "Ce2SbON", "space_group": "I-4m2", "property": "spin–orbit splittings at the band edges", "method": {"name": "r²SCAN with spin–orbit coupling", "program": "dft", "known_error": "In our tests on 11 semiconductors with no atom heavier than tellurium, r²SCAN's split-off energies were typically 5% under the measured ones (in Carrier and Wei, arXiv:cond-mat/0403409), while its gaps are usually too narrow, and its spin splittings have had only one test against measurement (Sakano et al., arXiv:1205.3005)."}, "notes": ["The bands, and so the gap, were made self-consistent with spin–orbit coupling, with no atom moved.", "Coordinates of k are in the reciprocal axes of the conventional cell.", "The remaining notes are on the crystal's structure and ground state.", "The ground state's two gaps alone don't show whether spin–orbit coupling has inverted the bands.", "With spin–orbit coupling a gap in r²SCAN is usually too narrow, unless the bands are inverted, so it needn't be nearer the real one than the gap without."], "caution": "Some of these results are doubtful; see the notes after them.", "structure": {"cell": {"a": 3.972, "c": 12.738}, "sites": [["Ce", "4e", 0, 0, 0.3406], ["Sb", "2a", 0, 0, 0], ["O", "2c", 0, 0.5, 0.25], ["N", "2d", 0, 0.5, 0.75]], "relaxed_in": "r²SCAN", "starting_structure": "a guess, made by putting other elements into another crystal's structure, and relaxing or resizing it with learned potentials"}, "values": {"r²SCAN_gap_without_the_coupling_eV": 0.18, "r²SCAN_gap_with_the_coupling_eV": 0.06, "valence_top_at": "Γ", "conduction_bottom_at": "near k = (0.22, 0.22, 0)", "valence_spin_splitting_meV": 0, "valence_spin_splitting_coefficient_α_eV_Å": "under 0.05", "conduction_spin_splitting_meV": 79}, "ground_state": {"method": "r²SCAN", "program": "dft", "energy_above_hull_meV_per_atom": 6, "magnetic_order": "none"}, "notes_on_the_results": {"notes": ["In so narrow a gap the coupling may have inverted the bands, which this calculation doesn't check.", "Without the coupling, neither edge is a threefold level that lies clear of the other bands, so no split-off energy is given.", "Spins at the valence edge: the band's two branches lie within 1 meV of each other. Near Γ they have no splitting that is linear in k, or one with a coefficient under 0.05 eV Å. The fit gives about 0.009, which is too small to be resolved here.", "Spins at the conduction edge: the next level's spin isn't opposed to the edge's. The edge and the nearest level with an opposed spin lie 79 meV apart. The edge is a valley away from the k-points at which time reversal makes them meet, so it has no linear coefficient.", "The remaining notes are on the crystal's structure and ground state.", "The crystal lies 6 meV per atom above another structure of this formula, one from our own calculations in space group Cmme.", "In r²SCAN, a gap as narrow as this crystal's is often half the real one, or less."]}, "run_times": {"this_property": ["r²SCAN+SOC single point with band energies (5 atoms, 147 k-points, with a search for the band edges over many further k-points): 12 s on 16 vCPUs (AMD EPYC)."]}}